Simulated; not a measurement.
{"formula": "W4Mo5", "space_group": "I4/mmm", "property": "Bader charges", "method": {"name": "r²SCAN, with Bader's analysis of the density", "program": "our DFT code", "known_error": "In our tests on over 100 crystals, our DFT code's and VASP's mean charges of an element differed by 0.01 e in the median, and by about 0.3 e at most, in perchlorates, where our DFT code's match a calculation with all the electrons."}, "notes": ["A Bader charge is not an oxidation state: in a salt it's usually smaller, and in an alloy it also counts how the atoms share the space.", "Our own script averages the atoms' charges, and gives any maximum of the density on a bond between two like atoms of a non-metal or metalloid to those atoms.", "Electrons between the atoms, as in an electride, count as an atom's unless the density has a maximum there.", "The values leave out spin–orbit coupling."], "structure": {"cell": {"a": 9.476, "c": 3.157}, "sites": [["W", "8h", 0.3333, 0.3333, 0], ["Mo", "2a", 0, 0, 0], ["Mo", "8i", 0.3333, 0, 0]], "relaxed_in": "r²SCAN", "starting_structure": "a calculated one from the Alexandria database"}, "values": {"mean_charges_e": {"W": -0.08, "Mo": 0.07}, "mean_basin_volumes_Å3": {"W": 16.5, "Mo": 15.2}}, "ground_state": {"method": "r²SCAN", "program": "our DFT code", "energy_above_hull_meV_per_atom": 10, "magnetic_order": "none"}, "run_times": {"this_property": ["Our DFT code, r²SCAN single point with Bader charges (9 atoms, 648 k-points): 26 s on 4 vCPUs (AMD EPYC)."]}}